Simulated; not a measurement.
{"molecule": "InCl3(py)", "what": "The cross section and rate for the ionisation of trichloro(pyridine)indium by electrons, with its polarisability, in the gas", "formula": "C5H5Cl3InN", "ligands": {"py": "pyridine"}, "about": "Each species is calculated as one molecule in vacuum, in its lowest form found. Molecules are chosen to fill series, and some have never been made.", "series": ["The ions of MCl3(py), in the gas", "The ions of In(py)X3, in the gas", "The ions of InCl3L (L neutral), in the gas"], "method": {"structure": "The lowest form found of the neutral, a singlet, from starts that the learned potential OrbMol-v2 proposed. It was relaxed in ωB97X-D3(BJ), in PySCF.", "cross_section": "The binary-encounter-Bethe (BEB) model of Kim and Rudd (Phys. Rev. A 50, 3954), a formula with no fitted constant, on the binding and kinetic energies of Hartree–Fock orbitals from PySCF 2.15.1. Those are in def2-TZVP. The level with the largest share (93%) of the orbital that ωB97X-D3(BJ)'s ion lacks is moved to ωB97M-V's vertical ionisation energy, as is any that lies above that, and the others keep Hartree–Fock's energies, which are often too deep. The rates depend strongly on those levels, so they're rougher than the peak. It's the total over all the ions that a collision gives, but leaves out excitation followed by autoionisation. Orbitals of like energies are listed together. Atoms beyond Ne have that basis uncontracted, and SBKJC core potentials, after Huo and Kim (Chem. Phys. Lett. 319, 576). Ionisation from those cores is left out.", "on_G₀W₀'s_levels": "The same sum, on ωB97X-D3(BJ)'s orbitals in that basis, with their binding energies from PySCF's G₀W₀ (density-fitted, by analytic continuation), and with no level moved. Each estimates a band of the photoelectron spectrum, without spin–orbit coupling, though beyond about 20 eV a real band often breaks up into satellites. Levels that DFT puts deeper than 40 eV only keep DFT's energies, and are marked so. A level's make-up is Löwdin's, in the free atoms' orbitals.", "dipole_and_polarisability": "ωB97M-V without its VV10 term, in PySCF, with all electrons in x2c-TZVPPall and diffuse functions. The polarisability is the electronic part alone, from the dipole in small static fields."}, "checks_against_measurements": ["On 13 measured peak cross sections of main-group molecules (etchants, CO2 and halides of Si, Ga, Ge and Sn), BEB on Hartree–Fock's levels is off by a mean of 1.54 Å² (20.6%), and it misses the limits that were set beforehand (20% in values, 50% in their differences, and 85% of those with the right sign). Its mean signed error is -9.8%, and its largest is 3.71 Å². Its differences between related molecules are 38% off, and 10 of the 11 that are clearly not zero have the right sign. On those 13, BEB on G₀W₀'s levels is off by 22.7%, and misses the limits too. On 7 more (alcohols, oxides of nitrogen and C2H2), which are too few to judge, the two are off by 12.5% and 20.6%, or 16.1% and 19.5% with a rough value for SiMe4.", "The rates, and the cross sections away from the peak, aren't checked.", "On 240 measured photoelectron bands up to 20 eV, of 50 small closed-shell molecules with no metal (matched in order), G₀W₀ is off by a mean of 0.24 eV (1.6%) and at most 1.0 eV, which passes the limit of 3% that was set beforehand. On 58 measured first bands of closed shells, many with heavy atoms, G₀W₀ is off by a mean of 0.15 eV (1.3%) and at most 0.5 eV, which passes the limit of 3% that was set beforehand. Radicals' aren't checked.", "On 16 measured polarisabilities (of hydrides, halides, three metallocenes and OsO4), ωB97M-V is off by a mean of 0.31 Å³ (3.6%), which passes the limit of 6% that was set beforehand, as do its trends. It had no case like this one, so this counts as unchecked."], "vertical_ionisation_energy_eV": {"ωB97M-V": 10.74, "PBE0-D3(BJ)": 10.15, "r²SCAN-D4": 9.78, "B2GP-PLYP-D3(BJ)": 10.7}, "Hartree–Fock_orbitals_[binding_eV,kinetic_eV,electrons]": [[10.9, 28.8, 2], [11.7, 24.7, 4, "moved to the ionisation energy"], [11.8, 26.9, 2, "moved to the ionisation energy"], [12.0, 24.4, 4], [12.2, 27.7, 4], [13.1, 23.4, 4], [13.6, 38.5, 2], [15.4, 29.2, 2], [15.7, 38.3, 2], [16.7, 29.9, 2], [17.8, 34.5, 4], [19.1, 35.2, 2], [19.6, 42.4, 2], [21.3, 28.2, 2], [24.9, 43.1, 4], [27.5, 55.4, 4], [28.1, 54.5, 2], [29.0, 121.5, 4], [29.8, 62.6, 4], [29.9, 79.9, 4], [31.2, 45.8, 2], [36.3, 49.7, 2], [98.5, 89.6, 6], [145.6, 59.6, 2], [307.9, 435.9, 10], [425.9, 601.9, 2]], "BEB_cross_section_Å²": {"12 eV": 0.619, "15 eV": 3.58, "20 eV": 8.77, "30 eV": 16.1, "50 eV": 22.6, "70 eV": 24.1, "100 eV": 23.5, "200 eV": 18.8, "500 eV": 11.2, "1000 eV": 6.82}, "its_peak": {"eV": 75, "Å²": 24.1}, "BEB_rate_coefficient_for_Maxwellian_electrons_m³_per_s": {"kT = 2 eV": {"value": 5e-16, "with_the_methods'_highest_and_lowest_ionisation_energies": [5e-16, 7.1e-16]}, "kT = 3 eV": {"value": 4.5e-15, "with_the_methods'_highest_and_lowest_ionisation_energies": [4.5e-15, 5.6e-15]}, "kT = 5 eV": {"value": 3.1e-14, "with_the_methods'_highest_and_lowest_ionisation_energies": [3.1e-14, 3.5e-14]}, "kT = 10 eV": {"value": 1.6e-13, "with_the_methods'_highest_and_lowest_ionisation_energies": [1.6e-13, 1.8e-13]}}, "on_G₀W₀'s_levels": {"G₀W₀_levels_[binding_eV,kinetic_eV,electrons,make-up]": [[11.0, 25.7, 10, "92% Cl 3p"], [11.2, 28.7, 2, "68% C 2p, 30% Cl 3p"], [11.3, 27.6, 2, "84% Cl 3p"], [11.9, 29.5, 2, "51% Cl 3p, 30% C 2p"], [12.3, 24.0, 2, "89% Cl 3p"], [12.3, 28.3, 2, "40% C 2p, 38% Cl 3p"], [12.4, 40.1, 2, "29% N 2p, 29% Cl 3p"], [14.3, 28.8, 2, "39% Cl 3p, 27% C 2p"], [14.4, 38.9, 2, "62% C 2p, 29% H 1s"], [15.3, 31.3, 2, "59% C 2p, 36% N 2p"], [16.2, 34.5, 4, "54% C 2p"], [17.5, 36.0, 2, "41% C 2p, 37% H 1s"], [17.6, 42.8, 2, "74% C 2p"], [19.2, 28.5, 2, "51% C 2p, 23% H 1s"], [22.0, 44.3, 4, "42% C 2p, 29% C 2s"], [23.3, 67.5, 2, "48% Cl 3s, 45% In 4d"], [23.5, 70.2, 2, "47% In 4d, 45% Cl 3s"], [24.0, 75.2, 2, "53% In 4d, 37% Cl 3s"], [25.0, 120.1, 4, "98% In 4d"], [25.3, 59.5, 2, "46% Cl 3s, 45% In 4d"], [25.5, 63.7, 4, "50% In 4d, 43% Cl 3s"], [25.7, 45.5, 2, "58% C 2s"], [26.6, 46.0, 2, "54% C 2s, 26% C 2p"], [30.8, 50.4, 2, "39% N 2s, 32% C 2s"], [86.0, 89.8, 6, "100% In 4p", "DFT's"], [129.1, 60.4, 2, "99% In 4s", "DFT's"], [281.8, 435.4, 10, "99% C 1s", "DFT's"], [394.6, 601.3, 2, "100% N 1s", "DFT's"]], "BEB_cross_section_Å²": {"12 eV": 0.743, "15 eV": 4.19, "20 eV": 10.1, "30 eV": 18.4, "50 eV": 25.3, "70 eV": 26.7, "100 eV": 26.0, "200 eV": 20.7, "500 eV": 12.3, "1000 eV": 7.46}, "its_peak": {"eV": 74, "Å²": 26.8}, "BEB_rate_coefficient_for_Maxwellian_electrons_m³_per_s": {"kT = 2 eV": 5.8e-16, "kT = 3 eV": 5.2e-15, "kT = 5 eV": 3.5e-14, "kT = 10 eV": 1.9e-13}, "agreement": "Its first level, at 10.95 eV, is 2% above ωB97M-V's vertical ionisation energy without its spin–orbit shift. Its peak is 11% above that on Hartree–Fock's levels, and its rate at kT = 3 eV is 16% above theirs."}, "in_ωB97M-V": {"dipole_moment_D": 8.67, "mean_polarisability_Å³": 20.8}, "atoms_in_ωB97X-D3(BJ)_Å": "In 0.000 0.000 0.000; Cl 1.698 0.656 1.445; Cl -1.300 -1.780 0.724; Cl -1.092 1.609 -1.272; C 0.829 -0.945 -2.872; C 1.544 -1.586 -3.876; C 2.713 -2.267 -3.535; C 3.130 -2.280 -2.204; C 2.360 -1.613 -1.258; N 1.236 -0.967 -1.596; H -0.089 -0.387 -3.075; H 1.185 -1.549 -4.906; H 3.298 -2.781 -4.303; H 4.040 -2.797 -1.896; H 2.639 -1.578 -0.202", "run_times": ["ωB97X-D3(BJ) relaxations of a neutral species, with its vibrations, and its single points in four functionals and with spin–orbit coupling, and its ions at that structure, its Hartree–Fock orbitals and its dipole in small fields, in PySCF (15 atoms): 1,965 s on 16 vCPUs (AMD EPYC).", "ωB97X-D3(BJ) single points of a neutral and its cation, with the neutral's Hartree–Fock orbitals and G0W0 levels, in PySCF (15 atoms): 320 s on 16 vCPUs (AMD EPYC)."]}